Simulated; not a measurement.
{"material": "amorphous Si₅₄N₄₆ at 2.952 g/cm³", "nominal_atomic_percent": {"N": 46.0, "Si": 54.0}, "how_its_cells_were_made": "Learned potentials (NEPs) cooled 6 melts of about 100 atoms (starting temperature 3500 to 4100 K) at 6.2 to 29 K/ps, at the stated density. Of several coolings of each, the amorphous one of lowest energy was annealed by the learned potential PET-MAD. The amorphous ones were 6 from NEP89. VASP, in r²SCAN+rVV10 without spin, then relaxed each glass's atoms at 0 K. Springs hindered gas molecules from forming while it was hot. The density is an input. So fast a quench leaves far more dangling bonds than a real film has, and the composition may really crystallise or unmix.", "cell": "Number 3 of 6. One cell's values scatter about the glass's.", "atoms_in_the_cell": {"N": 46, "Si": 54}, "structure": {"method": "A learned potential's quench, last relaxed in r²SCAN+rVV10 by our DFT code.", "cubic_cell_side_angstrom": 10.672, "positions_angstrom": {"N": [[2.43, 8.45, 6.03], [4.0, 2.31, 2.4], [0.25, 8.26, 9.06], [1.71, 8.93, 0.95], [5.15, 10.64, 8.79], [6.87, 0.97, 0.55], [8.11, 9.6, 5.2], [0.83, 9.03, 3.61], [3.09, 6.61, 7.5], [2.26, 0.3, 5.36], [3.78, 4.56, 3.87], [0.34, 0.24, 9.85], [10.35, 2.54, 0.93], [4.03, 7.43, 1.35], [7.68, 9.57, 2.31], [3.29, 4.66, 1.07], [1.44, 3.7, 2.64], [0.83, 2.88, 9.03], [4.12, 10.28, 0.8], [5.71, 0.5, 3.37], [4.13, 2.26, 5.2], [9.71, 7.79, 1.52], [2.19, 6.6, 10.16], [8.91, 2.02, 9.32], [7.02, 8.99, 7.7], [9.58, 10.15, 7.52], [4.11, 2.29, 10.38], [5.99, 8.45, 4.17], [0.57, 5.6, 8.2], [4.85, 10.39, 5.92], [8.57, 9.36, 10.11], [3.05, 8.98, 9.13], [3.51, 9.43, 3.46], [9.58, 5.07, 2.17], [5.45, 5.3, 10.53], [7.11, 6.42, 1.41], [7.74, 3.62, 0.62], [3.12, 4.28, 8.92], [3.25, 1.58, 7.74], [8.55, 7.25, 3.82], [10.2, 10.37, 1.64], [9.35, 7.55, 6.72], [0.62, 1.29, 3.52], [1.94, 1.14, 1.2], [5.78, 8.31, 10.22], [1.38, 6.49, 2.1]], "Si": [[9.08, 3.47, 1.67], [8.47, 9.07, 6.75], [6.28, 2.93, 8.26], [8.91, 2.63, 7.66], [0.06, 3.97, 7.85], [5.56, 6.96, 4.92], [1.74, 8.22, 9.91], [10.46, 1.93, 9.99], [7.15, 1.93, 6.34], [7.02, 0.57, 2.15], [2.3, 2.93, 8.19], [2.73, 6.26, 1.07], [8.92, 9.3, 1.14], [3.66, 1.3, 1.04], [3.47, 9.04, 1.79], [6.85, 3.31, 4.49], [8.85, 0.46, 4.82], [4.55, 9.55, 9.95], [4.14, 4.09, 10.35], [8.99, 6.48, 5.36], [2.21, 9.42, 4.62], [10.45, 10.45, 3.37], [3.62, 6.3, 4.05], [10.07, 0.93, 6.66], [3.62, 0.95, 6.13], [2.23, 5.72, 8.74], [5.04, 9.86, 4.24], [7.04, 5.31, 5.53], [0.63, 8.04, 2.16], [8.08, 6.24, 9.08], [1.05, 1.48, 5.18], [10.1, 6.92, 8.23], [6.48, 5.18, 7.78], [7.17, 5.13, 0.18], [1.46, 3.63, 5.94], [7.42, 2.19, 10.25], [8.34, 2.12, 3.33], [9.98, 9.75, 9.12], [3.79, 3.95, 5.49], [5.56, 6.94, 0.64], [0.89, 2.2, 2.11], [7.29, 8.41, 9.35], [7.64, 8.71, 3.83], [0.95, 10.55, 0.72], [0.41, 5.55, 5.1], [5.07, 2.07, 3.75], [8.67, 6.57, 2.21], [2.25, 6.74, 5.78], [3.16, 3.8, 2.52], [4.62, 1.61, 8.84], [0.54, 5.15, 2.83], [3.44, 8.39, 7.51], [5.44, 9.62, 7.37], [4.6, 5.9, 6.74]]}}, "density": {"method": "It's an input.", "g_per_cm3": 2.95}, "pressure": {"method": "The static pressure at that density, in r²SCAN+rVV10 by our DFT code.", "known_error": "It was within 1.5 GPa of VASP's in 19 films. It depends on the quench, and isn't a prediction of a deposited film's stress.", "gpa": 4.2}, "thermal_conductivity": {"method": "Calculated by the harmonic theory of Allen and Feldman, in r²SCAN+rVV10 without spin, by our plane-wave PAW DFT code. That relaxed the cell's atoms again at its volume, to 0.003 eV/Å, and found its force constants by perturbation theory, at 500 eV and the k-point (¼, ¼, ¼). They were interpolated to 4×4×4 wavevectors, with the long-ranged forces of the Born charges. A mode's diffusivity sums its couplings to the others by the heat flux, and we gave that sum's delta function a Gaussian's standard deviation of 1.6 meV, which is four spacings of the lower half of the modes. The modes have Bose–Einstein statistics, and the structure is frozen at every temperature. Anharmonicity, the long free paths of sound waves, any electrons' heat and a film's interfaces are left out.", "known_error": "It failed its check, and can read far too low. For 17 films of silicon nitride, silicon and carbon at room temperature, it gave a median 0.7 of the measured value, and 0.4 to 1.0 for eight in ten. It told them apart no better than one constant does. Hydrogenated silicon came out at a third of the measured value, and a bulk diamond-like carbon at under a tenth. Three carbon films read 0.8 to 1.5 at room temperature, and 0.4 to 0.9 at 100 K.", "cautions": ["Some of these results are doubtful; see the notes after them."], "at_300_k_w_per_m_k": 1.22, "along_x_y_and_z_at_300_k_w_per_m_k": [1.11, 1.33, 1.22], "by_temperature_w_per_m_k": {"100 K": 0.472, "150 K": 0.753, "200 K": 0.962, "250 K": 1.11, "300 K": 1.22, "400 K": 1.36, "500 K": 1.44, "600 K": 1.49}, "notes_on_the_results": {"cautions": ["In this cell, halving or doubling the Gaussian changes the value at 100 K by 14%."]}}, "dielectric_response": {"method": "Perturbation theory in r²SCAN+rVV10 by our DFT code, on a shifted 2×2×2 mesh, with the ions' part from the harmonic modes at Γ. One soft mode can dominate that part in a cell.", "known_error": "These weren't checked against measurements, and defect levels in a quenched cell's gap can inflate them. In 16 cells the electronic constant was a median 7% above that of a method in VASP, and the static one 11%.", "electronic_dielectric_constant": 7.13, "static_dielectric_constant": 12.4, "mean_born_charges_e": {"N": -2.9, "Si": 2.47}}, "run_times": ["r²SCAN+rVV10 relaxation, perturbation theory with a field and Allen–Feldman sums in our DFT code (100 atoms): 685 s on 16 vCPUs (AMD EPYC)."]}